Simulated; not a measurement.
{"material": "amorphous C₃₈Si₃₇H₂₅ at 1.793 g/cm³", "family": "covalent amorphous films", "design": {"base": "Si", "second": "H", "second_percent": 25, "third": "C", "third_percent": 38, "fourth": null, "fourth_percent": 0, "packing": 75}, "nominal_atomic_percent": {"C": 38.0, "H": 25.0, "Si": 37.0}, "method": "One cell of this glass, which learned potentials quenched from the melt and DFT then relaxed. One cell's values scatter about the glass's. Springs hindered gas molecules from forming while it was hot, and where there is Si they also hinder any O from bonding to C or H. The density is an input. So fast a quench leaves far more dangling bonds than a real film has, and the composition may really crystallise or unmix. VASP then calculated the cells in r²SCAN+rVV10 at one k-point, without spin. A cell counts as relaxed if no force is over 0.15 eV/Å. A learned potential proposes how the ions follow a strain or a field, and directions in which it slides are pinned. That can leave one cell's modulus a fifth too high. The moduli are Voigt's averages, an upper bound. Neighbours are counted within 0.4 Å of the sum of their covalent radii but not across four-membered rings, and their means are over the atoms other than hydrogen. The mean bond length averages each kind of bond's median, and leaves out bonds to hydrogen. The formation energy is from the elements' crystals and molecules, whose runs had their own cutoff and k-meshes, with no correction. The electrons' responses are plain r²SCAN's. The spectrum is of independent electrons on a finer mesh, with the empty bands raised by HSE06's shift. The index is at 633 nm, from ε∞ in a finite field, with that spectrum's dispersion. A defect's absorption can pull a cell's index below √ε∞.", "check_against_measurements": {"summary": "Against measurements on deposited films, at their measured densities, this method's mean error, and its root-mean-square error in a change, were: Young's modulus 15% high and 31% (9 cases, and 4 with no value); index 31% high and 76% (10 cases, and 7 with no value); dielectric constant κ 4% low and 23% (13 cases, and 1 with no value). Over amorphous materials of all sorts, they were 1% high and 2% for 50 bond lengths, and 1% high and 13% for 53 coordination numbers. The index did no better than predicting no change. No formation energy or thermal conductivity was compared.", "properties": {"Young's modulus": {"bar": "missed, with an error in a change of 31%, against a bar of 22% and 143% for predicting no change", "least_change_taken_as_resolved": "37%"}, "dielectric constant κ": {"bar": "missed, with an error in a change of 23%, against a bar of 15% and 40% for predicting no change", "least_change_taken_as_resolved": "27%"}, "mean bond length": {"bar": "missed, with an error in a change of 2.7% among films, against a bar of 2% and 22% for predicting no change", "least_change_taken_as_resolved": "4%"}, "mean coordination number": {"bar": "missed, with an error in a change of 13% (15% among films), against a bar of 10% and 69% for predicting no change", "least_change_taken_as_resolved": "17%"}}, "failed": {"refractive index": "an error in a change of 76%, against a bar of 3.5% and 18% for predicting no change"}}, "atoms_in_the_cell": {"C": 45, "H": 30, "Si": 44}, "density_g_per_cm3": 1.793, "youngs_modulus_gpa": 96.975, "mean_coordination": 3.933, "mean_bond_length_angstrom": 1.907, "formation_energy_ev_per_atom": 0.085, "pressure_gpa": -3.09, "bulk_modulus_gpa": 51.164, "shear_modulus_gpa": 40.948, "failures": [], "structure_from_the_learned_potential": {"cubic_cell_side_angstrom": 11.871, "positions_angstrom": {"C": [[6.933, 0.537, 0.698], [8.587, 6.884, 10.662], [4.962, 10.978, 10.834], [8.512, 7.447, 2.173], [2.109, 3.778, 11.769], [5.204, 10.591, 2.155], [9.785, 4.52, 8.852], [0.92, 4.21, 9.381], [11.325, 5.748, 0.172], [2.501, 10.909, 0.617], [4.152, 8.423, 0.184], [1.079, 1.376, 1.206], [11.687, 7.22, 9.466], [9.986, 0.718, 1.304], [6.732, 4.565, 9.823], [11.843, 7.272, 2.833], [8.359, 3.073, 5.692], [2.391, 1.065, 10.206], [1.063, 8.348, 0.218], [8.472, 2.18, 8.69], [8.772, 2.788, 11.568], [4.167, 1.489, 0.664], [11.373, 2.365, 10.718], [8.538, 10.399, 2.542], [2.615, 11.767, 3.532], [11.736, 11.165, 11.153], [10.125, 5.493, 1.086], [5.962, 1.546, 9.887], [7.328, 5.004, 0.887], [9.73, 5.685, 4.376], [2.82, 6.486, 10.332], [2.659, 8.887, 2.828], [7.475, 1.106, 3.502], [4.709, 5.089, 0.616], [0.007, 10.401, 2.315], [5.484, 7.393, 2.487], [7.058, 9.201, 0.224], [2.457, 9.503, 9.892], [10.087, 0.686, 4.145], [2.548, 6.242, 1.57], [6.803, 5.327, 3.77], [9.042, 3.404, 2.77], [5.713, 8.281, 9.572], [10.073, 9.007, 11.841], [8.49, 11.551, 10.543]], "H": [[2.045, 11.712, 4.465], [11.708, 5.653, 7.202], [10.654, 5.213, 4.724], [10.691, 2.68, 7.015], [0.809, 2.189, 1.886], [3.153, 3.648, 2.519], [7.921, 6.366, 8.111], [8.132, 0.307, 6.21], [3.565, 6.733, 9.562], [4.232, 0.071, 8.288], [7.163, 11.562, 8.113], [0.623, 9.169, 4.759], [3.74, 4.066, 9.456], [8.368, 9.859, 3.485], [3.147, 0.849, 3.518], [0.493, 1.622, 8.134], [7.332, 8.046, 4.647], [9.466, 6.438, 5.127], [7.307, 3.078, 6.015], [6.065, 3.051, 7.564], [6.068, 5.303, 4.586], [11.061, 0.98, 4.544], [4.37, 9.972, 4.768], [5.63, 7.771, 8.617], [6.756, 1.923, 3.395], [7.771, 3.044, 11.222], [0.409, 6.604, 3.592], [10.196, 9.841, 9.142], [11.408, 7.899, 8.653], [3.421, 6.549, 4.243]], "Si": [[4.355, 0.535, 9.702], [5.973, 5.539, 1.996], [5.765, 1.883, 11.821], [11.696, 9.715, 0.528], [7.127, 8.112, 10.591], [3.522, 7.219, 2.916], [0.788, 6.789, 1.196], [8.626, 9.057, 1.232], [0.925, 2.199, 9.426], [0.765, 8.95, 3.295], [6.65, 3.003, 8.936], [2.607, 9.116, 0.926], [1.761, 11.103, 10.681], [7.079, 7.203, 3.45], [5.532, 8.872, 1.315], [11.464, 0.99, 0.156], [6.953, 11.59, 2.368], [10.048, 10.449, 10.493], [4.291, 9.289, 10.36], [10.209, 11.286, 2.686], [8.617, 0.948, 0.113], [9.301, 1.69, 2.772], [4.258, 11.543, 0.695], [0.315, 4.103, 11.207], [3.721, 6.635, 0.102], [1.509, 11.644, 2.01], [8.472, 6.343, 0.621], [6.138, 4.332, 11.52], [9.33, 3.168, 7.376], [8.905, 3.996, 1.122], [2.542, 4.657, 10.108], [8.428, 4.326, 4.195], [10.095, 6.539, 2.728], [1.52, 7.916, 10.263], [6.795, 10.951, 11.366], [8.496, 1.177, 5.074], [10.461, 7.296, 10.899], [3.798, 10.305, 3.434], [3.075, 4.486, 1.298], [8.2, 5.547, 9.336], [9.687, 2.936, 9.975], [2.519, 1.926, 0.052], [7.599, 0.625, 9.177], [11.52, 5.385, 8.656]]}}, "structure_relaxed_by_dft": {"cubic_cell_side_angstrom": 11.871, "positions_angstrom": {"C": [[6.935, 0.544, 0.678], [8.589, 6.865, 10.687], [4.966, 10.968, 10.823], [8.515, 7.45, 2.146], [2.095, 3.769, 11.757], [5.205, 10.617, 2.168], [9.781, 4.519, 8.848], [0.912, 4.201, 9.376], [11.342, 5.676, 0.254], [2.496, 10.895, 0.629], [4.138, 8.427, 0.209], [1.081, 1.375, 1.193], [11.683, 7.203, 9.516], [10.002, 0.739, 1.295], [6.722, 4.553, 9.809], [11.831, 7.292, 2.853], [8.386, 3.108, 5.687], [2.409, 1.046, 10.18], [1.061, 8.345, 0.251], [8.471, 2.18, 8.674], [8.758, 2.778, 11.55], [4.174, 1.458, 0.536], [11.363, 2.33, 10.691], [8.532, 10.416, 2.536], [2.607, 11.777, 3.54], [11.747, 11.156, 11.15], [10.15, 5.443, 1.145], [5.969, 1.524, 9.832], [7.291, 4.997, 0.871], [9.741, 5.703, 4.393], [2.797, 6.486, 10.372], [2.661, 8.889, 2.858], [7.538, 1.197, 3.454], [4.689, 5.079, 0.624], [0.006, 10.409, 2.326], [5.483, 7.407, 2.497], [7.05, 9.202, 0.223], [2.446, 9.492, 9.908], [10.115, 0.721, 4.141], [2.551, 6.233, 1.616], [6.8, 5.327, 3.754], [9.075, 3.462, 2.745], [5.691, 8.238, 9.601], [10.07, 9.022, 11.849], [8.508, 11.541, 10.532]], "H": [[2.029, 11.718, 4.471], [11.697, 5.691, 7.217], [10.675, 5.207, 4.697], [10.712, 2.71, 6.995], [0.804, 2.204, 1.86], [3.111, 3.577, 2.489], [7.919, 6.389, 8.146], [8.076, 0.352, 6.173], [3.538, 6.751, 9.598], [4.207, 0.016, 8.277], [7.209, 11.517, 8.086], [0.613, 9.183, 4.786], [3.746, 4.093, 9.465], [8.353, 9.861, 3.473], [3.128, 0.871, 3.528], [0.506, 1.622, 8.101], [7.404, 8.016, 4.648], [9.512, 6.44, 5.177], [7.326, 3.092, 6.0], [6.068, 3.049, 7.529], [6.075, 5.344, 4.585], [11.1, 0.971, 4.544], [4.383, 9.982, 4.779], [5.602, 7.715, 8.65], [6.798, 2.003, 3.367], [7.761, 3.021, 11.173], [0.381, 6.611, 3.616], [10.203, 9.815, 9.132], [11.387, 7.877, 8.695], [3.444, 6.556, 4.286]], "Si": [[4.354, 0.517, 9.673], [5.947, 5.551, 1.998], [5.812, 1.887, 11.757], [11.694, 9.721, 0.544], [7.122, 8.093, 10.607], [3.524, 7.221, 2.954], [0.796, 6.785, 1.24], [8.617, 9.075, 1.23], [0.922, 2.201, 9.401], [0.767, 8.964, 3.322], [6.665, 2.988, 8.898], [2.602, 9.107, 0.968], [1.76, 11.104, 10.703], [7.087, 7.214, 3.434], [5.532, 8.891, 1.326], [11.467, 0.976, 0.141], [6.974, 11.627, 2.353], [10.067, 10.444, 10.477], [4.294, 9.27, 10.382], [10.207, 11.288, 2.683], [8.624, 0.932, 0.089], [9.387, 1.722, 2.749], [4.259, 11.494, 0.693], [0.293, 4.057, 11.195], [3.706, 6.635, 0.129], [1.502, 11.652, 2.022], [8.437, 6.331, 0.632], [6.1, 4.32, 11.514], [9.347, 3.183, 7.369], [8.816, 3.979, 1.079], [2.53, 4.666, 10.114], [8.422, 4.369, 4.217], [10.09, 6.571, 2.755], [1.495, 7.898, 10.308], [6.806, 10.945, 11.353], [8.526, 1.229, 5.066], [10.417, 7.351, 10.914], [3.798, 10.32, 3.452], [3.049, 4.477, 1.301], [8.216, 5.541, 9.347], [9.683, 2.928, 9.96], [2.486, 1.929, 0.033], [7.617, 0.598, 9.15], [11.511, 5.383, 8.665]]}}, "run_times": ["melt and quenches on learned NEPs in LAMMPS, and an anneal on PET-MAD-S 1.6, 6 runs (119 to 121 atoms): 5,315 to 5,813 s each on 4 vCPUs (AMD EPYC).", "r²SCAN+rVV10 relaxation in VASP, 6 runs (119 to 121 atoms): 696 to 1,643 s each on 16 vCPUs (AMD EPYC, Intel Xeon).", "r²SCAN response to a field in VASP, 2 runs (120 to 121 atoms): 746 to 1,834 s each on 16 vCPUs (AMD EPYC, Intel Xeon).", "r²SCAN response to a field in VASP (again, by damped steps, as the Born charges had missed their sum rule), 2 runs (120 to 121 atoms): 1,378 to 4,973 s each on 16 vCPUs (AMD EPYC, Intel Xeon).", "r²SCAN+rVV10 force constants in VASP, 2 runs (120 to 121 atoms): 771 to 1,187 s each on 16 vCPUs (AMD EPYC, Intel Xeon).", "r²SCAN+rVV10 elastic constants in VASP, 6 runs (119 to 121 atoms): 1,138 to 2,838 s each on 16 vCPUs (AMD EPYC, Intel Xeon).", "HSE06 levels in VASP, 4 runs (119 to 121 atoms): 129 to 1,178 s each on 16 vCPUs (AMD EPYC, Intel Xeon).", "r²SCAN optical spectrum in VASP, 4 runs (119 to 121 atoms): 382 to 863 s each on 16 vCPUs (AMD EPYC, Intel Xeon).", "r²SCAN response to a field in VASP, with no result, 2 runs: 82 to 118 s each on 16 vCPUs (AMD EPYC, Intel Xeon)."]}